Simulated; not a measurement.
{"property": "adsorption energy", "adsorbate": "Si2Cl6", "adsorbate_name": "hexachlorodisilane", "adsorbate_formula": "Cl6Si2", "surface": "bare Mo(110)", "series": ["Adsorption of Si2Cl6 on the close-packed faces of bare metals, changing the metal", "Adsorption of Si2Cl6 on the metals, nitrides and oxides that meet in selective deposition, changing the surface"], "definition": "The energy of the slab with one adsorbate, less those of the relaxed clean slab and the free adsorbate, so that a negative one means binding. It has no zero-point, thermal or spin–orbit term.", "method": "Plane-wave PAW DFT, with a dipole correction and Gaussian smearing of 0.2 eV, extrapolated to none. r²SCAN+rVV10 relaxed the slabs at a cutoff of 570 eV with a Γ-centred 3×3 mesh. rev-vdW-DF2 and vdW-DF2 each relaxed the lowest structure and its references again, with no search of its own (so a looser form may be lower in it) and with the slab scaled to its own lattice, at 510 eV (570 for vdW-DF2). The free adsorbate is in a box, at Γ with 0.01 eV of smearing. The DFT code's cutoffs are the middle of a smooth edge, and its single points have its search for lower electronic states. The slab's runs have no spin.", "slab": "The slab was cut from the bulk crystal, with 4 atomic layers. The lowest 2 are held at the bulk's places. Its cell has 64 Mo, and one adsorbate on one side, which is 0.89 per nm².", "search": "The learned potential PET-MAD with D3 and another learned potential proposed poses from 240 starts and 48 further moves. DFT took a few steps in 10 trials, and went on to relax 5. The search was for the whole molecule, and didn't look for its reactions, whose products may lie much lower. Starts were put in contact, so a barrier may lie between the gas and a structure here.", "known_errors": "Against 16 measured energies of NH₃ and small organic molecules on Cu, Ag, Au and Pt, r²SCAN+rVV10 failed our check. It missed them by 0.22 eV on average (31% of their mean), always binding too strongly, and changes between like cases by 0.22 eV (42%). The other methods' errors in the energies were 11% in rev-vdW-DF2, 34% in vdW-DF2 and 55% in RPBE (4 cases). None of those adsorbates had Cl or Si. Against the RPA on its own structures, on Cu, Ru, Mo and TiN, r²SCAN+rVV10 bound molecules more strongly by 0.42 eV on average (44%, in 38 cases), and atoms and radicals by 0.45 eV (12%, in 17). rev-vdW-DF2 did so by 21% and 13%. In 70 random cases, two searches that were at least as thorough as this one differed by over 0.05 eV in five (by up to 1.2 eV, or about 50%), and in a sixth only one of them found a minimum with the molecule whole. So a lower structure is missed in a few per cent or more. In 25 cases, 1.3 to 2 times the area moved the energy by 0.02 eV on average (1%), and 0.19 at most. On ten metallic faces two more held layers moved CO's and O's energies by 0.06 eV on average (2%), and by 0.13 at most.", "adsorption_energy_eV": {"r²SCAN+rVV10": -1.01, "rev-vdW-DF2": null, "vdW-DF2": -0.49}, "why_null": {"rev-vdW-DF2": "It didn't keep this form in that functional. It is split into Cl5Si2 (bonded to the surface's Mo) and Cl (bonded to the surface's Mo). Within the adsorbate 1 Si–Cl bond opened."}, "agreement": "The 2 functionals agree on the sign. They span 0.52 eV, or 51% of r²SCAN+rVV10's value.", "lower_product_from_another_start": {"about": "So in r²SCAN+rVV10 the whole adsorbate is at best metastable. The barrier to this wasn't calculated and may be high, and other products may lie lower.", "binding": "It is split into 2 × ClSi (bonded to the surface's Mo) and 4 × Cl (bonded to the surface's Mo). Within the adsorbate 1 Si–Si and 4 Si–Cl bonds opened.", "energy_from_the_same_zero_eV": {"r²SCAN+rVV10": -9.18, "rev-vdW-DF2": -8.48, "vdW-DF2": -6.42}}, "log10_of_the_desorption_rate_per_s": {"about": "Only an estimate, which takes the binding energy for the barrier. Its prefactor of 1e16 per second is assumed, and could be off by two or three powers of ten. Each 0.1 eV of error in the energy is about another, and r²SCAN+rVV10 mostly binds too strongly, so the true rate is probably higher, and may lie outside the range. A reaction may come first.", "150 °C": {"r²SCAN+rVV10": 4, "range_over_the_functionals": [4, 10]}, "300 °C": {"r²SCAN+rVV10": 7, "range_over_the_functionals": [7, 12]}}, "in_r²SCAN+rVV10": {"geometry": {"about": "A bond here is a distance within 0.4 Å of the sum of two covalent radii, or 0.3 Å with H.", "binding": "4 of its Cl are each bonded to 1 Mo of the surface.", "bonds_to_the_surface": {"adsorbate Cl (which had bonds to 1 Si) to surface Mo": {"ang": [2.71, 2.71, 2.73, 2.73], "bond_index_ICOBI": [0.18, 0.18, 0.18, 0.18]}}, "height_of_its_lowest_Cl_over_the_outermost_Mo_ang": 2.59, "its_most_changed_bonds_free_and_adsorbed_ang": {"Si–Cl": [[2.033, 2.076], [2.033, 2.075], [2.033, 2.069], [2.034, 2.068]], "Si–Si": [[2.327, 2.332]]}, "largest_move_in_the_slab_but_for_H_ang": {"Mo": 0.07}, "shortest_distance_to_its_periodic_images_ang": 7.06}, "parts_of_the_energy_eV": {"straining_the_slab": 0.12, "straining_the_adsorbate": 0.15, "joining_the_two_in_those_shapes": -1.28}, "rVV10's_term_within_the_whole_eV": -0.81, "bader_charges_e": {"net_on_the_adsorbate's_atoms": -0.41, "at_its_closest_bonds_before_and_after": {"adsorbate Cl (which had bonds to 1 Si)": [-0.76, -0.81], "surface Mo": [-0.06, 0.04]}}, "dipole_of_the_free_adsorbate_debye": 0.0, "work_function_clean_and_covered_eV": [4.74, 3.78], "d_band_centre_of_the_clean_site_from_the_fermi_level_eV": {"Mo": -0.22}, "structure": {"about": "In Å, from the slab's nearest atom, with z along the outward normal.", "cell_ang": [[10.891, 0.0, 0.0], [-3.63, 10.268, 0.0], [0.0, 0.0, 28.0]], "adsorbate": ["Si 2.11 1.41 3.58", "Cl -1.14 2.89 2.71", "Si -0.21 1.26 3.58", "Cl -0.79 -0.45 2.55", "Cl -0.91 1.13 5.49", "Cl 2.81 1.55 5.49", "Cl 3.03 -0.23 2.70", "Cl 2.69 3.11 2.54"], "nearest_atoms_of_the_slab": ["Mo 0.00 0.00 0.00", "Mo 1.87 2.67 0.00", "Mo 2.75 0.03 0.00", "Mo -0.88 2.64 0.00", "Mo 4.60 2.62 -0.05", "Mo -2.73 0.05 -0.05", "Mo 3.67 5.22 -0.08", "Mo -1.80 -2.55 -0.08", "Mo 3.66 -2.54 -0.06", "Mo -1.79 5.20 -0.06", "Mo 5.48 0.05 -0.06", "Mo -3.61 2.62 -0.06", "Mo 0.93 -2.56 -0.06", "Mo 0.94 5.22 -0.06"]}}, "as_the_other_functionals_relaxed_it": {"vdW-DF2": {"lattice_longer_by_percent": 2.7, "binding": "No atom of it is within bonding distance of the surface, and it has no ordinary hydrogen bond.", "distance_from_its_Cl_to_Mo_ang": 3.46}}, "orbital_levels_from_the_vacuum_eV": {"about": "An empty level within 1.2 eV of the vacuum is left out.", "r²SCAN+rVV10": {"free_adsorbate": {"highest_filled": -7.79, "lowest_empty": -1.72}}}, "runs_below": "They are those on the slab with its adsorbate, and any that ran out of memory. The references' had like inputs, and are left out with their warnings. The first steps were stopped after six on purpose, which the DFT code can call a failure.", "run_times": ["relaxations with a learned potential, and not DFT (72 atoms): 19 s on one shared H100.", "search for poses with the learned potential PET-MAD-S 1.6.0 and D3 (72 atoms): 435 s on 16 vCPUs (Intel Xeon).", "r²SCAN+rVV10 first steps from several poses in the DFT code, 3 runs (72 atoms): 1,249 to 2,071 s each on 8 vCPUs (AMD EPYC, Intel Xeon).", "r²SCAN+rVV10 relaxation, 4 runs (72 atoms): 730 to 1,223 s each on 8 vCPUs (AMD EPYC, Intel Xeon).", "run in the DFT code that needed more memory, 2 runs: 310 to 585 s each on 8 vCPUs (AMD EPYC).", "r²SCAN+rVV10 single point (72 atoms): 489 s on 16 vCPUs (AMD EPYC).", "r²SCAN+rVV10 single point (72 atoms): 257 s on 8 vCPUs (AMD EPYC).", "rev-vdW-DF2 relaxation, 2 runs (72 atoms): 256 to 1,471 s each on 8 vCPUs (AMD EPYC).", "rev-vdW-DF2 single point, 2 runs (72 atoms): 71 to 87 s each on 8 vCPUs (AMD EPYC).", "vdW-DF2 relaxation, 2 runs (72 atoms): 355 to 1,412 s each on 8 vCPUs (AMD EPYC).", "vdW-DF2 single point, 2 runs (72 atoms): 61 to 98 s each on 16 vCPUs (AMD EPYC)."]}